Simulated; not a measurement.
{"formula": "Sc6NiRu5", "space_group": "Immm", "property": "Bader charges", "method": {"name": "r²SCAN, with Bader's analysis of the density", "program": "our DFT code", "known_error": "In our tests on over 100 crystals, our DFT code's and VASP's mean charges of an element differed by 0.01 e in the median, and by about 0.3 e at most, in perchlorates, where our DFT code's match a calculation with all the electrons."}, "notes": ["Sites are numbered by element in the order of the structure's list, and are given only where an element's atoms differ by 0.05 e or more.", "A Bader charge is not an oxidation state: in a salt it's usually smaller, and in an alloy it also counts how the atoms share the space.", "Our own script averages the atoms' charges, and gives any maximum of the density on a bond between two like atoms of a non-metal or metalloid to those atoms.", "Electrons between the atoms, as in an electride, count as an atom's unless the density has a maximum there."], "values": {"mean_charges_e": {"Sc": 1.48, "Ni": -1.14, "Ru": -1.55}, "charges_of_unlike_sites_e": {"Ru1": -1.57, "Ru2": -1.58, "Ru3": -1.51}, "mean_basin_volumes_Å3": {"Sc": 10.1, "Ni": 19.0, "Ru": 22.9}}, "structure": {"cell": {"a": 4.505, "b": 6.379, "c": 13.494}, "sites": [["Sc", "4g", 0, 0.253, 0], ["Sc", "8l", 0, 0.2482, 0.3323], ["Ni", "2b", 0, 0.5, 0.5], ["Ru", "2c", 0.5, 0.5, 0], ["Ru", "4i", 0, 0, 0.164], ["Ru", "4j", 0.5, 0, 0.3334]], "relaxed_in": "r²SCAN", "starting_structure": "a calculated one from the Alexandria database"}, "ground_state": {"method": "r²SCAN", "program": "our DFT code", "energy_above_hull_meV_per_atom": 0, "magnetic_order": "none"}, "run_times": {"this_property": ["Our DFT code, r²SCAN single point with Bader charges (12 atoms, 480 k-points): 15 s on 16 vCPUs (AMD EPYC)."]}}